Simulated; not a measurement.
{"formula": "LiCoFeO4", "space_group": "Imma", "property": "band gap", "method": {"name": "HSE06, without phonons or spin–orbit coupling", "program": "dft", "known_error": "In our tests on 44 magnetic insulators of 3d metals, HSE06 missed the measured gap, mostly an edge of absorption, by 0.7 eV on average, and was usually too wide."}, "notes": ["Whether the gap is direct is judged in the zone of the magnetic cell, which is twice as large as the crystal's primitive cell and folds its bands.", "If this gap lies between the filled and the empty d levels of Co, HSE06 may overstate it, since in pyrite it sets such levels over 1 eV farther apart than GW does (Zhang and Jiang, 2021, Front. Chem. 9, 747972).", "Excitations within a partly filled d shell can absorb light far below this gap.", "The remaining notes are on the crystal's structure and ground state.", "r²SCAN+U can choose the wrong magnetic order, or give one to a crystal that really has none."], "caution": "The crystal's structure or ground state is in some doubt; see the notes after the results.", "structure": {"cell": {"a": 5.685, "b": 5.723, "c": 7.878}, "sites": [["Li", "4e", 0, 0.25, 0.6285], ["Co", "4c", 0.25, 0.25, 0.25], ["Fe", "4a", 0, 0, 0], ["O", "8h", 0, 0.0279, 0.2348], ["O", "8i", 0.2211, 0.25, 0.0079]], "relaxed_in": "r²SCAN+U (U = 2.3 eV on Co and 2.5 eV on Fe)", "starting_structure": "a calculated one from the Materials Project"}, "values": {"band_gap_eV": 2.94, "gap_type": "indirect", "least_direct_gap_eV": 3.07, "sizes_of_the_largest_moments_within_atomic_spheres_μB": {"Fe": 1.89}}, "ground_state": {"method": "r²SCAN+U", "program": "dft", "energy_above_hull_meV_per_atom": 56, "band_gap_eV": 1.71, "magnetic_order": "antiferromagnetic"}, "notes_on_the_results": {"notes": ["The remaining notes are on the crystal's structure and ground state.", "Learned potentials relaxed some other structures of this formula and put them higher, and DFT didn't calculate them, so one may still be lower."]}, "run_times": {"this_property": ["HSE06 single point with band energies (28 atoms, 36 k-points, bands at 6 k-points, spin-polarised): 2.3 min on 16 vCPUs (Intel Xeon)."]}}